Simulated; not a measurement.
{"formula": "Sr2ZnIn2", "space_group": "C2/m", "property": "relaxed structure and formation energy", "method": {"name": "r²SCAN", "program": "dft", "known_error": "On alloys and other crystals with few anions or none in our tests, it missed measured formation enthalpies by 0.05 eV per atom and volumes by 1.5% on average. Its competing phases and elements may have used any of our builds. Put on one zero, their energies agreed within 0.13 meV per atom in nine of ten, but about one magnetic run in fifty ended in another state."}, "notes": ["A learned potential took the relaxation's first steps, and DFT finished it. No distortion of lower symmetry was looked for, except any that an order of spins or orbitals brings, so the crystal may be unstable against one.", "The hull is built from a list of measured and predicted phases of these elements, in the same method. Most of those were relaxed by a learned potential and then loosely by DFT, which in a few left the potential's cell as it was.", "The states at the Fermi level are averaged over about 0.1 eV.", "A label such as Sr1 counts that element's sites, in the structure's order.", "The formation energy is relative to fcc Sr (ferromagnetic in r²SCAN, unlike the real metal; the moments lower that metal by about 8 meV per Sr atom), hcp Zn and tetragonal In.", "Our list of phases has no other structure of this formula, so none was compared."], "values": {"formation_energy_eV_per_atom": -0.472, "energy_above_hull_meV_per_atom": 26, "cohesive_energy_eV_per_atom": 2.44, "band_gap_eV": 0.0, "states_at_fermi_level_per_eV_per_atom": 0.69, "unenhanced_sommerfeld_coefficient_mJ_per_K2_per_mol_of_atoms": 1.63, "density_g_per_cm3": 5.14, "volume_Å3_per_atom": 30.36, "magnetic_order": "none", "dimensions_of_bonding": 3, "is_polar": false, "nearest_neighbours_Å": {"Zn–In": 2.77, "Sr–In": 3.4}, "neighbours": {"Sr1": "7 In at 3.40 to 3.65 Å, 4 Zn (2 at 3.41, 1 at 3.53 and 1 at 3.60 Å) and 4 Sr (1 at 4.07, 1 at 4.18 and 2 at 4.27 Å)", "Sr2": "6 In at 3.46 to 3.53 Å, 2 Zn at 3.61 Å and 6 Sr at 4.06 to 4.27 Å", "Zn": "4 In (2 at 2.77, 1 at 2.83 and 1 at 3.11 Å) and 6 Sr at 3.41 to 3.61 Å", "In1": "3 Zn (2 at 2.77 and 1 at 3.11 Å, the nearest two 120° apart), 1 In at 3.17 Å and 6 Sr at 3.40 to 3.65 Å", "In2": "1 Zn at 2.83 Å, 1 In at 3.06 Å (Zn–In–In 115°) and 7 Sr at 3.45 to 3.53 Å"}, "lowest_mixture_of_other_formulas": [{"formula": "SrIn", "space_group": "Fdd2", "share_of_atoms": 0.64, "formation_energy_eV_per_atom": -0.564, "structure_is_from": "the Materials Project"}, {"formula": "SrZn5", "space_group": "Pnma", "share_of_atoms": 0.24, "formation_energy_eV_per_atom": -0.26, "structure_is_from": "the Materials Project"}, {"formula": "SrIn2", "space_group": "P6_3/mmc", "share_of_atoms": 0.12, "formation_energy_eV_per_atom": -0.621, "structure_is_from": "the Materials Project"}], "energy_above_that_mixture_meV_per_atom": 26}, "structure": {"cell": {"a": 11.9, "b": 4.804, "c": 12.035, "beta": 118.06}, "sites": [["Sr", "4i", 0.0164, 0, 0.339], ["Sr", "4i", 0.1921, 0, 0.1094], ["Zn", "4i", 0.2767, 0, 0.6542], ["In", "4i", 0.3492, 0, 0.4371], ["In", "4i", 0.488, 0, 0.121]], "relaxed_in": "r²SCAN", "before_relaxation": {"source": "a calculated one from the Alexandria database", "space_group": "C2/m", "cell": {"a": 11.954, "b": 4.848, "c": 12.074, "beta": 117.95}, "sites": [["Sr", "4i", 0.0137, 0, 0.3371], ["Sr", "4i", 0.1915, 0, 0.1093], ["Zn", "4i", 0.2781, 0, 0.6541], ["In", "4i", 0.3498, 0, 0.4384], ["In", "4i", 0.4858, 0, 0.1202]]}}, "notes_on_the_results": {"notes": ["The relaxed crystal is itself among the listed phases, one from Alexandria.", "No moments survive from a start with parallel spins."]}, "run_times": {"relaxation_and_ground_state": ["The learned potential PET-MAD, first guess at the structure, which DFT may not use (10 atoms): 13 s on 4 vCPUs (AMD EPYC).", "r²SCAN single point, 2 runs (10 atoms): 15 s (120 k-points, light settings) and 23 s (40 k-points, spin-polarised) on 4 vCPUs (AMD EPYC).", "r²SCAN single point, 2 runs (10 atoms): 10 s (120 k-points, spin-polarised, light settings) and 14 s (300 k-points) on 16 vCPUs (AMD EPYC).", "r²SCAN relaxation (10 atoms, 128 k-points, 5 steps): 13 s on 16 vCPUs (AMD EPYC).", "r²SCAN single point with band energies (10 atoms, 192 k-points, bands at 241 k-points): 16 s on 16 vCPUs (AMD EPYC).", "Together these used 18 vCPU-minutes."]}}